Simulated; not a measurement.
{"material": "amorphous SiO₂/largely crystalline HfO₂ with an oxide layer of 50% Gd and 50% P", "family": "dipole layers between amorphous silica and largely crystalline hafnia", "design": {"dopant": "P", "codopant": "Gd", "share": 50}, "added_cations_1e14_per_cm2": {"Gd": 3.63, "P": 3.63}, "method": "Learned potentials made this structure. NEP89 quenched the two films, and PET-MAD relaxed them, and then, with every mass set to 25 u, melted the middle of the stack at 5000 K, held it at 3200 K for 4.5 ps, cooled it to 1400 K in 9 ps and then to 100 K, and relaxed it. r²SCAN in VASP at 420 eV (PAW, Γ point, dipole correction) then relaxed it for up to 12 steps, towards 0.12 eV/Å. Atoms tagged 0 stayed where the potentials put them, and those tagged 2 moved as one body. A threshold shift is the vacuum step of a blank, which is the same stack with a layer of HfO₂, less this stack's. The learned potential is poor for open 4f shells, so it melted Y in place of Gd, and only the DFT relaxation tells the two apart. There Gd is trivalent, with its 4f electrons held in the core, so their levels are left out of the gap. In trials with P alone, no chain of bonds joined the silica to the hafnia in 3 of 16 cells. The shift of such a cell is that of two separate faces with the oxide between them, and not of a bonded gate stack. Our DFT code has no PAW file of Eu, Gd or Yb with 4f in the core, so VASP calculated these cells. The undoped ones are our DFT code's.", "check_against_measurements": "This method missed its check: for six elements, differences between mean shifts were 0.32 V off, where 0.25 was allowed and predicting no change gives 0.44. That supports a large change's direction, and not its size. The other quantities are unchecked. Measured with Gd alone, in other stacks: about −0.35 V from a cap of unknown dose, though +0.11 V without the gate's silicon overlayer (Caraveo-Frescas et al., Applied Physics Letters, 2012). No measured shift was compared for P.", "limits": "There is no silicon channel, gate metal or fixed charge, and the layer was put at the interface by hand. The potentials have no explicit long-range electrostatics. PET-MAD's energies favour large dipoles more than r²SCAN's do, so it probably exaggerates differences between layers. The slab's free faces can set its gap. The melt's height is fixed by an assumed volume for each oxide, which the added thickness mostly repeats.", "note": "This is one small glass. Its step scatters from glass to glass by 0.6 to 1.2 V, depending on the layer, so only the mean of many is a prediction. A state's shares are of its weight inside VASP's PAW spheres, and another division would give other shares.", "zero_of_the_shifts": "The blank only adds HfO₂ to HfO₂, which should shift nothing, yet its vacuum step lies 0.26 ± 0.05 V from that of the stack with no layer, for an unknown cause. So the zero of these shifts is unsure by about that much, and those from the blank were mostly more negative than the measured ones.", "threshold_shift_of_all_cells_V": {"mean": -0.364, "standard_error": 0.089, "cells": 127, "mean_from_the_stack_with_no_layer": -0.092}, "r2SCAN": {"vacuum_step_hafnia_less_silica_eV": 0.597, "slab_gap_eV": 3.228, "highest_filled_state_shares": {"O": 0.89, "Si": 0.0, "Hf": 0.1, "P": 0.0, "Gd": 0.01}, "lowest_empty_state_shares": {"O": 0.64, "Si": 0.36, "Hf": 0.0, "P": 0.0, "Gd": 0.0}, "threshold_shift_V": -2.503, "largest_force_left_eV_per_angstrom": 0.499, "dopants": {"Gd": {"effective_coordination_number": 5.35, "oxygen_bond_angstrom": 2.299, "share_of_its_oxygens_on_Si": 0.16, "share_of_its_oxygens_on_Hf": 0.58}, "P": {"effective_coordination_number": 3.92, "oxygen_bond_angstrom": 1.534, "share_of_its_oxygens_on_Si": 0.19, "share_of_its_oxygens_on_Hf": 0.5}}, "Si_O_Si_bridges": 44, "oxygens_on_one_Si": 7, "O_O_bonds": 0}, "structure_from_the_learned_potentials": {"cell_angstrom": [10.5, 10.5, 30.0], "elements": "O O O O O Si O Si O O O O Si O Si O Si O Si O O O O Si O Si Si Si O Si O O O Si O Si Si O Si Si O O Si O O Si O Si O O O O O O O Si Si O O O O Si O O O O O O Si O O Si O Hf O O O O Hf Hf O O Hf O O Hf O O Hf O Hf O O O O O Hf O Hf O O O O O O O Hf O O O Hf Hf Hf O O Hf O Hf Hf O O O Hf Hf Hf O O O O O O Hf Hf Hf O O Hf O O O O O O Hf P Gd P O O P O P O O O Gd Gd O O O O O O O O Gd O O", "tags": "000101110101011001100000000101101110000000101101110011000101111110111101122221211211221121212222121122221221211221121212221111222112111211111212111111111111111111111111", "positions_angstrom": [[1.98, 3.914, 7.999], [7.871, 2.614, 8.116], [5.545, 5.747, 6.62], [4.525, 7.588, 9.863], [4.013, 0.08, 6.04], [1.551, 1.628, 12.006], [3.335, 4.654, 10.563], [0.403, 4.469, 11.818], [9.98, 6.447, 5.239], [9.299, 2.852, 16.59], [4.756, 4.007, 8.388], [5.48, 0.578, 12.238], [0.583, 4.335, 8.728], [6.399, 9.235, 10.538], [3.599, 8.236, 11.02], [0.914, 9.46, 8.978], [7.845, 2.907, 6.501], [0.562, 2.889, 12.015], [2.05, 10.472, 9.547], [8.814, 4.104, 5.98], [8.344, 1.584, 5.666], [6.611, 7.559, 8.298], [1.002, 4.284, 5.585], [5.262, 9.753, 6.656], [1.362, 9.98, 6.464], [8.335, 0.04, 6.188], [10.143, 5.045, 6.079], [8.489, 2.357, 15.284], [5.351, 8.254, 6.033], [5.698, 4.687, 12.361], [6.665, 6.551, 15.799], [2.798, 0.661, 8.292], [9.507, 4.972, 12.463], [5.944, 9.529, 12.104], [3.1, 1.866, 12.42], [9.176, 7.733, 5.877], [5.084, 4.227, 6.819], [10.095, 8.07, 7.174], [2.203, 3.553, 6.41], [0.196, 9.522, 7.529], [6.27, 3.27, 6.251], [4.989, 9.603, 8.243], [4.67, 1.937, 12.003], [9.394, 0.018, 7.443], [8.466, 1.714, 10.66], [4.664, 3.917, 9.959], [2.123, 1.965, 6.105], [2.989, 5.597, 11.842], [6.768, 8.914, 13.3], [5.886, 4.677, 10.745], [6.756, 10.362, 6.528], [8.835, 9.25, 5.259], [2.561, 7.111, 11.462], [4.518, 8.618, 12.313], [10.26, 2.956, 8.901], [2.582, 0.539, 6.693], [6.294, 7.138, 6.75], [3.007, 9.621, 10.507], [7.734, 7.048, 6.069], [4.381, 5.644, 12.754], [8.126, 3.69, 14.408], [8.402, 5.06, 13.646], [6.926, 5.476, 13.042], [1.696, 5.055, 12.594], [1.421, 1.094, 10.493], [10.331, 5.324, 7.681], [4.678, 2.364, 10.424], [0.553, 4.934, 10.242], [8.866, 2.308, 9.326], [5.374, 3.172, 12.83], [3.7, 4.014, 6.002], [5.705, 8.527, 9.244], [0.124, 0.119, 19.163], [1.829, 7.302, 23.234], [5.327, 0.619, 24.761], [0.079, 0.933, 22.935], [5.326, 3.426, 24.699], [1.872, 10.051, 20.778], [8.83, 2.052, 23.229], [5.443, 1.052, 19.182], [3.648, 7.721, 18.937], [1.827, 0.62, 24.756], [1.926, 1.085, 19.278], [0.821, 2.55, 18.416], [5.33, 8.68, 24.708], [5.33, 7.303, 23.238], [5.394, 4.753, 20.924], [5.23, 7.481, 21.088], [3.58, 9.968, 24.333], [3.144, 5.302, 19.946], [0.081, 9.97, 24.331], [8.769, 2.447, 21.04], [3.578, 0.934, 22.941], [8.829, 5.867, 24.759], [5.324, 5.866, 24.761], [7.083, 8.711, 22.756], [1.648, 6.448, 19.382], [0.079, 6.186, 22.939], [7.129, 10.094, 16.364], [1.793, 7.567, 21.055], [1.827, 5.866, 24.754], [3.578, 6.186, 22.939], [1.825, 3.427, 24.694], [7.078, 6.187, 22.946], [6.92, 7.488, 19.101], [3.572, 3.456, 22.744], [0.076, 4.716, 24.323], [2.123, 2.249, 21.006], [0.078, 8.707, 22.753], [8.871, 7.496, 21.021], [8.848, 6.426, 19.227], [3.575, 4.716, 24.325], [5.328, 2.052, 23.232], [7.06, 2.24, 19.054], [3.688, 10.434, 19.027], [7.08, 9.969, 24.337], [5.3, 2.23, 21.023], [1.828, 2.051, 23.225], [7.058, 8.852, 20.619], [1.832, 8.678, 24.703], [8.827, 3.428, 24.698], [0.074, 3.457, 22.74], [10.462, 9.161, 20.654], [3.641, 3.583, 20.748], [0.13, 9.535, 17.249], [0.025, 8.043, 18.875], [7.077, 3.46, 22.746], [7.079, 0.937, 22.947], [8.83, 8.679, 24.711], [1.864, 10.463, 17.369], [7.251, 1.359, 15.495], [7.077, 4.717, 24.33], [7.092, 3.428, 20.668], [3.623, 8.98, 20.622], [8.621, 10.028, 20.549], [8.834, 0.62, 24.758], [5.349, 6.108, 19.504], [8.916, 0.076, 17.29], [5.449, 10.054, 20.724], [5.18, 2.045, 17.212], [7.482, 5.051, 19.56], [3.587, 8.71, 22.751], [1.248, 5.679, 15.195], [8.83, 7.306, 23.239], [8.143, 6.869, 15.937], [5.322, 7.58, 14.393], [4.303, 3.245, 17.54], [3.451, 7.028, 15.673], [1.412, 7.985, 16.474], [2.015, 6.594, 16.102], [5.306, 9.227, 15.791], [0.37, 0.922, 14.49], [8.85, 6.276, 14.649], [1.226, 2.007, 15.101], [9.461, 1.515, 14.221], [3.569, 9.094, 17.152], [9.213, 1.783, 18.786], [0.941, 0.548, 13.067], [8.836, 6.249, 17.144], [0.012, 5.397, 19.499], [8.377, 8.391, 15.982], [5.012, 4.524, 18.034], [3.21, 3.498, 16.55], [3.656, 2.593, 18.906], [6.364, 10.115, 18.178], [0.994, 3.669, 16.57], [2.033, 5.809, 17.455], [0.246, 10.121, 15.233]]}, "structure_after_r2SCAN": {"cell_angstrom": [10.5, 10.5, 30.0], "elements": "O O O O O Si O Si O O O O Si O Si O Si O Si O O O O Si O Si Si Si O Si O O O Si O Si Si O Si Si O O Si O O Si O Si O O O O O O O Si Si O O O O Si O O O O O O Si O O Si O Hf O O O O Hf Hf O O Hf O O Hf O O Hf O Hf O O O O O Hf O Hf O O O O O O O Hf O O O Hf Hf Hf O O Hf O Hf Hf O O O Hf Hf Hf O O O O O O Hf Hf Hf O O Hf O O O O O O Hf P Gd P O O P O P O O O Gd Gd O O O O O O O O Gd O O", "tags": "000101110101011001100000000101101110000000101101110011000101111110111101122221211211221121212222121122221221211221121212221111222112111211111212111111111111111111111111", "positions_angstrom": [[1.98, 3.914, 7.999], [7.871, 2.614, 8.116], [5.545, 5.747, 6.62], [4.564, 7.58, 9.876], [4.013, 0.08, 6.04], [1.67, 1.62, 12.016], [3.425, 4.652, 10.592], [0.492, 4.449, 11.822], [9.98, 6.447, 5.239], [9.586, 2.866, 16.653], [4.756, 4.007, 8.388], [5.614, 0.572, 12.22], [0.583, 4.335, 8.728], [6.456, 9.259, 10.472], [3.672, 8.233, 11.065], [0.914, 9.46, 8.978], [7.845, 2.907, 6.501], [0.665, 2.87, 12.003], [2.074, 10.446, 9.557], [8.814, 4.104, 5.98], [8.344, 1.584, 5.666], [6.611, 7.559, 8.298], [1.002, 4.284, 5.585], [5.262, 9.753, 6.656], [1.362, 9.98, 6.464], [8.335, 0.04, 6.188], [10.143, 5.045, 6.079], [8.754, 2.387, 15.362], [5.351, 8.254, 6.033], [5.818, 4.682, 12.374], [6.912, 6.466, 15.885], [2.798, 0.661, 8.292], [9.589, 4.922, 12.467], [6.074, 9.522, 12.058], [3.23, 1.877, 12.371], [9.176, 7.733, 5.877], [5.084, 4.227, 6.819], [10.095, 8.07, 7.174], [2.203, 3.553, 6.41], [0.196, 9.522, 7.529], [6.27, 3.27, 6.251], [4.989, 9.603, 8.243], [4.807, 1.927, 11.986], [9.394, 0.018, 7.443], [8.549, 1.464, 10.545], [4.75, 3.924, 9.97], [2.123, 1.965, 6.105], [3.089, 5.583, 11.891], [6.967, 8.832, 13.144], [5.986, 4.686, 10.745], [6.756, 10.362, 6.528], [8.835, 9.25, 5.259], [2.658, 7.1, 11.534], [4.628, 8.654, 12.304], [10.26, 2.956, 8.901], [2.582, 0.539, 6.693], [6.294, 7.138, 6.75], [3.032, 9.574, 10.493], [7.734, 7.048, 6.069], [4.499, 5.623, 12.768], [8.28, 3.682, 14.485], [8.538, 5.033, 13.694], [7.049, 5.446, 13.09], [1.78, 5.029, 12.606], [1.483, 1.066, 10.517], [10.331, 5.324, 7.681], [4.815, 2.366, 10.406], [0.596, 4.922, 10.241], [8.907, 2.188, 9.274], [5.513, 3.158, 12.812], [3.7, 4.014, 6.002], [5.719, 8.53, 9.241], [0.488, 0.119, 19.254], [2.179, 7.29, 23.309], [5.676, 0.606, 24.836], [0.428, 0.92, 23.01], [5.675, 3.414, 24.774], [2.193, 10.067, 20.913], [9.179, 2.039, 23.304], [5.745, 1.075, 19.264], [4.047, 7.772, 19.04], [2.176, 0.607, 24.832], [2.247, 1.115, 19.41], [1.165, 2.55, 18.482], [5.68, 8.667, 24.783], [5.68, 7.291, 23.313], [5.774, 4.762, 20.91], [5.559, 7.488, 21.19], [3.929, 9.955, 24.408], [3.496, 5.335, 20.018], [0.43, 9.957, 24.406], [9.105, 2.392, 21.13], [3.928, 0.921, 23.016], [9.179, 5.854, 24.834], [5.674, 5.853, 24.836], [7.432, 8.699, 22.831], [2.001, 6.492, 19.444], [0.428, 6.173, 23.014], [7.447, 10.071, 16.418], [2.161, 7.584, 21.128], [2.177, 5.853, 24.83], [3.928, 6.174, 23.014], [2.175, 3.414, 24.769], [7.428, 6.174, 23.021], [7.243, 7.418, 19.208], [3.922, 3.443, 22.819], [0.426, 4.703, 24.399], [2.478, 2.282, 21.085], [0.428, 8.694, 22.828], [9.232, 7.462, 21.086], [9.211, 6.401, 19.284], [3.924, 4.704, 24.4], [5.677, 2.039, 23.307], [7.38, 2.166, 19.16], [3.983, 10.502, 19.229], [7.43, 9.957, 24.412], [5.618, 2.231, 21.114], [2.177, 2.038, 23.3], [7.426, 8.777, 20.747], [2.182, 8.665, 24.778], [9.177, 3.415, 24.773], [0.423, 3.445, 22.816], [10.819, 9.153, 20.745], [4.002, 3.614, 20.842], [0.528, 9.566, 17.357], [0.437, 8.061, 18.967], [7.426, 3.448, 22.821], [7.428, 0.924, 23.023], [9.18, 8.666, 24.786], [2.264, 10.478, 17.463], [7.574, 1.328, 15.576], [7.426, 4.704, 24.405], [7.45, 3.397, 20.755], [3.96, 9.018, 20.74], [8.958, 9.977, 20.593], [9.183, 0.608, 24.834], [5.57, 6.177, 19.57], [9.175, -0.075, 17.456], [5.866, 10.029, 20.719], [5.522, 2.115, 17.284], [8.064, 4.912, 19.654], [3.937, 8.697, 22.826], [1.62, 5.713, 15.25], [9.18, 7.293, 23.314], [8.374, 6.848, 15.973], [5.613, 7.535, 14.397], [4.652, 3.309, 17.624], [3.722, 7.193, 15.719], [1.565, 8.019, 16.45], [2.308, 6.701, 16.147], [5.687, 9.243, 15.668], [0.643, 1.001, 14.565], [9.049, 6.232, 14.67], [1.541, 2.08, 15.113], [9.754, 1.619, 14.27], [4.13, 9.245, 17.262], [9.542, 1.764, 18.88], [1.148, 0.562, 13.138], [9.128, 6.325, 17.183], [0.404, 5.414, 19.506], [8.533, 8.364, 15.872], [5.359, 4.596, 18.088], [3.539, 3.559, 16.66], [4.03, 2.644, 18.997], [6.33, 10.086, 18.035], [1.318, 3.718, 16.648], [2.4, 5.955, 17.513], [0.493, 10.252, 15.378]]}, "run_times": ["melt and quench of 2 cells with the learned potential PET-MAD, 64 runs (168 atoms): 2,026 to 5,715 s each on 4 vCPUs (AMD EPYC, Intel Xeon).", "r²SCAN relaxation in VASP, 127 runs (168 atoms): 1,042 to 12,945 s each on 16 vCPUs (AMD EPYC, Intel Xeon).", "HSE06 single point in VASP, 4 runs (168 atoms): 2,112 to 3,821 s each on 16 vCPUs (AMD EPYC)."]}